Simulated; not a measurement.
{"formula": "YbBO3", "space_group": "R-3c", "property": "electric field gradients and quadrupole couplings", "method": {"name": "r²SCAN", "program": "dft", "known_error": "In our tests on 74 crystals, none a known magnet or with a U, 83 quadrupole couplings lay typically 10% from the measured ones, but small ones can be far off, and in four salts with nearly degenerate d orbitals Fe's Mössbauer splittings were mostly 1.6 to 3 times too large."}, "notes": ["The gradients are for atoms at rest. Vzz is the tensor's principal value of largest size. A coupling is the size of eQVzz/h, for the isotope's tabulated quadrupole moment Q (Stone, IAEA, INDC(NDS)-0833, 2021).", "Spin–orbit coupling is left out, which can move the gradients at and beside Yb. In our tests it moved some heavy elements' by next to nothing, and Bi's in Bi₂Se₃ by over half.", "The gradients are those of the magnetic state, whose order, uneven filling of the orbitals or slight distortion can give a site a gradient or an asymmetry that the structure's symmetry forbids. Where it makes a site's atoms differ, the largest is given. An NQR line leaves out the hyperfine field of that order, which would split it.", "The remaining notes are on the crystal's structure and ground state.", "The measured crystal that matches it was made under high pressure, and may be only metastable at normal pressure.", "A real form can lie above another if it is made at high pressure or temperature. DFT can also misrank two forms, as r²SCAN puts rutile above anatase, and hcp Co above bcc.", "r²SCAN binds trivalent Yb too weakly, by about 0.6 eV for each Yb atom beyond its usual error, and divalent YbCl₂ by 0.4, in our tests against measurement. It also puts Yb's filled 4f levels too high, which narrows the gap of a compound of divalent Yb or closes it.", "Beside the open 4f shell of trivalent Ce, Eu or Yb, the gap in r²SCAN usually opens at the 4f levels, and was 4 to 8 times too narrow in our tests on five oxides.", "r²SCAN can choose the wrong magnetic order, or give one to a crystal that really has none."], "caution": "Some of these results are doubtful; see the notes after them.", "structure": {"cell": {"a": 4.923, "c": 16.308}, "sites": [["Yb", "6b", 0, 0, 0], ["B", "6a", 0, 0, 0.25], ["O", "18e", 0.2798, 0, 0.25]], "relaxed_in": "r²SCAN", "starting_structure": "a calculated one from the Materials Project"}, "values": {"sites": {"Yb": {"Vzz_1e21_V_per_m2": null}, "B": {"Vzz_1e21_V_per_m2": 2.72, "asymmetry": 0.0, "Vzz_axis": "along c", "isotope": "11B", "quadrupole_coupling_size_MHz": 2.67, "highest_NQR_line_MHz": 1.34}, "O": {"Vzz_1e21_V_per_m2": -5.33, "asymmetry": 0.97, "isotope": "17O", "quadrupole_coupling_size_MHz": 3.3, "highest_NQR_line_MHz": 0.876}}}, "ground_state": {"method": "r²SCAN", "program": "dft", "energy_above_hull_meV_per_atom": 35, "magnetic_order": "antiferromagnetic", "kind_of_order_is_decided_in_this_method": false}, "notes_on_the_results": {"notes": ["In 10²¹ V/m², Vzz comes out as −8.63 (asymmetry 0.35) at Yb. That isn't given as a value, since the f shell may be partly filled, and this calculation can't be relied on for which of its orbitals are filled.", "By Löwdin's projections, B's p orbital along the axis of Vzz holds 0.51 electrons, and the two across it 0.64 each on average. These counts move charge from anions to cations, so they compare only between sites with like neighbours, and to about 0.03 electron. In our tests an imbalance of under 0.2 electron followed the gradient poorly.", "Where the asymmetry is near 1, Vzz's sign and axis say little.", "The remaining notes are on the crystal's structure and ground state.", "The crystal lies 35 meV per atom above another structure of this formula, one built by analogy with a form of ErBO₃, in space group C2/c.", "The magnetic order is undecided, since the lowest states are too close to rank with confidence.", "The gap depends on the order: in r²SCAN and on the same k-points, another state, with a net moment of 1.0 μB per formula unit, has a gap that is 0.16 eV narrower.", "In its magnetic order, a distortion strains the crystal by up to 1.0% and shifts atoms by up to 0.02 Å, which is averaged out in the structure that is given."]}, "run_times": {"this_property": ["r²SCAN single point with electric field gradients (20 atoms, 216 k-points, spin-polarised): 4.8 min on 16 vCPUs (AMD EPYC).", "r²SCAN single point (20 atoms, 216 k-points, spin-polarised): 4.0 min on 16 vCPUs (AMD EPYC).", "Together these used 2.3 vCPU-hours."]}}